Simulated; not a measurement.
{"formula": "K2Th2S5", "space_group": "Cmce", "property": "spin–orbit splittings at the band edges", "method": {"name": "r²SCAN with spin–orbit coupling", "program": "dft", "known_error": "In our tests on 11 semiconductors with no atom heavier than tellurium, r²SCAN's split-off energies were typically 5% under the measured ones (in Carrier and Wei, arXiv:cond-mat/0403409), while its gaps are usually too narrow, and its spin splittings have had only one test against measurement (Sakano et al., arXiv:1205.3005)."}, "notes": ["The bands, and so the gap, were made self-consistent with spin–orbit coupling, with no atom moved.", "The crystal has an inversion, which with time reversal keeps every level twofold, so no band's spins are split.", "Coordinates of k are in the reciprocal axes of the conventional cell.", "The remaining notes are on the crystal's structure and ground state.", "The gap in r²SCAN+rVV10 is typically 20 to 30% too narrow, by our tests.", "With spin–orbit coupling a gap in r²SCAN+rVV10 is usually too narrow, so it needn't be nearer the real one than the gap without."], "values": {"r²SCAN_gap_without_the_coupling_eV": 1.58, "r²SCAN_gap_with_the_coupling_eV": 1.47, "valence_top_at": "Γ", "conduction_bottom_at": "zone-boundary point k = (1, 0, 0)", "valence_spin_splitting_meV": 0, "valence_spin_splitting_coefficient_α_eV_Å": 0, "conduction_spin_splitting_meV": 0, "conduction_spin_splitting_coefficient_α_eV_Å": 0}, "structure": {"cell": {"a": 15.236, "b": 7.846, "c": 7.852}, "sites": [["K", "8d", 0.2062, 0, 0], ["Th", "8f", 0, 0.1643, 0.3357], ["S", "4a", 0, 0, 0], ["S", "16g", 0.1155, 0.1452, 0.6449]], "relaxed_in": "r²SCAN+rVV10", "starting_structure": "a calculated one from the Alexandria database"}, "ground_state": {"method": "r²SCAN+rVV10", "program": "dft", "energy_above_hull_meV_per_atom": 22, "magnetic_order": "none"}, "notes_on_the_results": {"notes": ["Without the coupling, the valence edge at Γ has three levels within 103 meV. With it, the second pair of levels there lies 221 meV lower than the first, and the third 262 meV lower. The closest fit to one threefold level has a split-off energy of 143 meV. That doesn't count as a value, since the fit misses one of the levels by 90 meV.", "Without the coupling, the conduction edge isn't a threefold level that lies clear of the other bands, so it gets no split-off energy."]}, "run_times": {"this_property": ["r²SCAN single point, 2 runs (18 atoms): 21 s (3×3×3 k-mesh) and 43 s (90 k-points) on 4 vCPUs (Intel Xeon).", "r²SCAN single point with band energies (18 atoms, 3×3×3 k-mesh, bands at 52 k-points): 18 s on 16 vCPUs (Intel Xeon).", "r²SCAN single point with band energies (18 atoms, 3×3×3 k-mesh, bands at 8 k-points): 19 s on 4 vCPUs (Intel Xeon).", "r²SCAN+SOC single point with band energies (18 atoms, 3×3×3 k-mesh, with a search for the band edges over many further k-points): 18 s on 16 vCPUs (Intel Xeon).", "Together these used 15 vCPU-minutes."]}}